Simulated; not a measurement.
{"formula": "PbTe0.486S0.514", "space_group": "Fm-3m", "property": "random alloy", "of": {"alloy": "PbTe1-xSx", "x": 0.514}, "method": {"name": "r²SCAN+rVV10 on a special quasirandom cell of 70 atoms, at 0 K and without the entropy of mixing; the gap is HSE06's without spin–orbit coupling, self-consistent on one k-point, plus what a dense mesh adds in the end members, and with degenerate band edges averaged", "program": "The DFT code, and icet 4.0 for the arrangement", "known_error": "In our tests on 56 compounds of Tl, Pb or Bi, HSE06 without spin–orbit coupling missed the measured gap by 0.5 eV on average, and was usually too wide; in 15 alloys, mostly of tetrahedral semiconductors, its bowing was 0.2 eV off on average."}, "notes": ["The distances are means over each shared site's 6 nearest atoms.", "The formation energy is relative to fcc Pb, trigonal Te and orthorhombic S₈.", "Our list of phases has no other structure of this formula, so none was compared."], "structure": {"cell": {"a": 6.228}, "sites": [["Pb", "4a", 0, 0, 0], [{"Te": 0.486, "S": 0.514}, "4b", 0.5, 0.5, 0.5]], "relaxed_in": "r²SCAN+rVV10", "starting_structure": "one between the relaxed PbTe and PbS, both begun in the structure of PbTe, which is a measured one from the Crystallography Open Database"}, "values": {"band_gap_eV": 1.01, "band_gap_with_spin_orbit_eV": null, "gap_type": "direct", "valence_top_at": "L", "conduction_bottom_at": "L", "bowing_at_this_x_eV": -0.15, "end_members_gaps_in_this_structure_eV": {"PbTe": 1.15, "PbS": 0.8}, "mixing_energy_meV_per_atom": 37.5, "interaction_parameter_eV_per_shared_site": 0.3, "formation_energy_eV_per_atom": -0.545, "density_g_per_cm3": 7.85, "volume_Å3_per_atom": 30.2, "volume_above_vegards_law_percent": 0.9, "mean_nearest_neighbour_distances_Å": {"Pb–Te": 3.21, "Pb–S": 3.04}}, "ground_state": {"method": "r²SCAN+rVV10", "program": "dft", "energy_above_hull_meV_per_atom": 37}, "notes_on_the_results": {"notes": ["The gap with spin–orbit coupling has no value, since the coupling may have inverted r²SCAN+rVV10's bands, whose gap is 0.83 eV without it. Taken as it stands, the coupling's change of −0.51 eV would give 0.50 eV.", "The structure is the supercell's average, in PbTe's symmetry, and the atoms lie up to 0.37 Å from its sites. A learned potential took the relaxation's first steps, and DFT finished it."]}, "run_times": {"this_property": ["r²SCAN+rVV10 single point, 6 runs (2 atoms): from 3 s (6×6×6 k-mesh, spin-polarised) to 8 s (8×8×8 k-mesh) on 4 vCPUs, summing to 31 s.", "r²SCAN+rVV10 relaxation, 3 runs (2 atoms): from 7 s (9×9×9 k-mesh, 4 steps) to 14 s (7×7×7 k-mesh, 5 steps) on 4 vCPUs (Intel Xeon), summing to 31 s.", "r²SCAN+rVV10 relaxation (70 atoms, 2×2×2 k-mesh, 8 steps): 13 min on 16 vCPUs (AMD EPYC).", "r²SCAN+rVV10 single point with band energies, 6 runs (2 atoms): from 2 s (5×5×5 k-mesh, bands at 47 k-points) to 8 s (5×5×5 k-mesh, bands at 13 k-points) on 4 vCPUs, summing to 21 s.", "r²SCAN+rVV10 single point with band energies (70 atoms, 1 k-point, bands at 4 k-points): 3.9 min on 16 vCPUs (Intel Xeon).", "r²SCAN+rVV10+SOC single point with band energies, 4 runs (2 atoms): from 7 s (35 k-points, bands at 2 k-points) to 38 s (5×5×5 k-mesh, with a search for the band edges) on 4 vCPUs (Intel Xeon), summing to 72 s.", "r²SCAN+rVV10+SOC single point with band energies (70 atoms, 1 k-point, bands at 1 k-point): 19 min on 16 vCPUs (AMD EPYC).", "The learned potential PET-MAD, first guess at the structure, which DFT may not use (2 atoms): 9 s on 4 vCPUs (Intel Xeon).", "The learned potential PET-MAD, relaxations of the shaken end members, with the choice of their supercell (70 atoms): 23 s on 4 vCPUs (Intel Xeon).", "HSE06 single point with band energies, 4 runs (2 atoms, bands at 2 k-points): from 5 s to 11 s (both of those: 35 k-points) on 16 vCPUs, summing to 37 s.", "icet and the learned potential PET-MAD, search for a special quasirandom structure, and its relaxation to start DFT from (70 atoms): 31 s on 4 vCPUs (AMD EPYC).", "HSE06 single point with unfolded bands (70 atoms, 1 k-point, bands at 1 k-point): 14 min on 16 vCPUs (AMD EPYC).", "Together these used 14 vCPU-hours.", "Of these, the runs added for a random alloy's supercell used 14 vCPU-hours.", "Its runs, timed or not, include those on its pure end members."]}}